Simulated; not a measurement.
{"fragment": "H2O", "formula": "H2O", "covered_by": "hfac*, 2 in the cell, or 1.3 a nm²", "abbreviations": {"hfac": "hexafluoroacetylacetonate, C5HO2F6"}, "face": "Ru(0001)", "about": "Part of a network of reactions for the thermal atomic layer deposition of Ru on itself. The slab was cut from the crystal at rev-vdW-DF2's lattice (a = 2.711, c = 4.276 Å), and is 6.4 Å thick, with its lowest 50% of atoms held. In rev-vdW-DF2's tests of this slab with Cl, CO and an adatom, a finer k-mesh than the energies' moved an energy of adsorption by up to 0.01 eV (0.5%), a wider cell (where the site was the same) by 0.01 eV (0.6%), and more held layers by 0.07 eV (3.3%), where the percentages are of those energies' mean size.", "method": "Plane-wave PAW DFT in our DFT code. rev-vdW-DF2 made the structures and vibrations, from starts that learned potentials proposed, and r²SCAN+rVV10, optB88-vdW and RPBE are single points on those structures. optB88-vdW is close kin to rev-vdW-DF2, so their agreement shows little. RPBE has no dispersion, so it binds large fragments too weakly, to the slab and to each other. A star marks what is adsorbed. Energies are electronic, with no zero-point energy unless they say so. PET-MAD ran with D3 dispersion. The slab is Ru100, with its lowest 50 atoms held, in a cell of 1.59 nm² by 25 Å, with a dipole correction. Its k-mesh is 2×2 shifted for structures and 3×3 shifted for energies, which are extrapolated from a Gaussian smearing of 0.2 eV. Each energy had a search for lower electronic states. rev-vdW-DF2's also tested for a magnet, and the other methods have spin only where it found one. In a bond or a structure the slab's atoms are marked (s) and the layer's (l), and z is from the slab's highest atom under the layer alone. Atoms count as bonded within 1.22 times the sum of their covalent radii plus 0.1 Å, and hollows of different stacking aren't told apart. Wavenumbers are with the slab held still, so by the reduced mass the stretch of a bond to one of its atoms is too low, by up to about half where that atom is much the lighter. The layer is held still too, so the stretch of a heavy atom's bond to one of its light atoms can be several times too low. The layer's copies are spectators, and whatever the equation names is added to them. Every structure has that same count, which stay whole on the slab but are arranged anew, and its energy is taken against the layer alone, as its own search arranged it, which needn't be the lowest way. What is added can squeeze the spectators into the rest of a small cell, which can cost more than on a wide face at this coverage. Only a metal atom that is added, bare or in a complex, may bond to spectators, and not if one of its ligands is their like. Any other bond to one counts as another species, and so as another step. Whether such a layer would form, or last at a process's temperature, isn't tested here.", "the_layer_alone_in_rev-vdW-DF2": {"copies_by_their_bonds": {"C to 1 Ru (×2); C to 2 Ru; O to 2 Ru (×2)": 2}}, "known_errors": ["Against 9 binding energies of H, O and small molecules on Ru, Rh and Ir, derived from measurements, the mean absolute error was 0.33 eV (29% of the mean size) in rev-vdW-DF2, 0.49 (43%) in r²SCAN+rVV10, 0.33 (29%) in optB88-vdW and 0.29 (25%) in RPBE. In rev-vdW-DF2, all of them were too strong. RPBE's error is mostly that of NH₃ and two alkanes, which it binds too weakly or not at all. In rev-vdW-DF2, 7 differences between them of over 0.2 eV (0.61 on average) were 25% off, and 100% had the right sign. So rev-vdW-DF2 missed our pass mark (0.2 eV and 25%, with differences under 50% off and 85% right in sign). Trends between faces are barely tested. No measured case had a halogen, a precursor or a large ligand, or was on Mo or a compound.", "That check is of clean faces. Among spectators only two values were checked, water's binding among O on Ru and CO's barrier to burning among O on Rh (with 0.44 of a layer, against the measured 0.5), and the mean absolute error was 0.18 eV (20% of the mean size) in rev-vdW-DF2, 0.33 (37%) in r²SCAN+rVV10, 0.18 (21%) in optB88-vdW and 0.27 (30%) in RPBE. These are too few for a pass.", "A lower arrangement may exist. A fragment that is no step's reactant has seldom had such a start.", "Of 161 random states and tops on covered faces, a search twice as long from another seed found one lower by over 0.1 eV for 29 (18%), by 1.12 eV at most, and only a higher one for 25. It found one for 1 of the 2 that had none.", "In 14 random cases with no spin in the narrower cells, VASP's r²SCAN+rVV10 gave the saddles' heights over their two ends within 0.008 eV of this program's on average (1.0% of their mean size), and 0.04 eV at worst."], "search": "The learned potential PET-MAD relaxed 69 starts, and then 32 changes to the lowest. Another learned potential relaxed the lowest again. DFT relaxed 2 of the proposed structures.", "reaction": "H2O(g) → H2O*", "its_energy_eV": {"covered": {"rev-vdW-DF2": -1.19, "r²SCAN+rVV10": -1.34, "optB88-vdW": -1.2, "RPBE": -0.56, "range": "0.78 eV, 73% of their mean size (0.15 eV without RPBE)", "signs": "agree"}, "clean": {"rev-vdW-DF2": -0.61, "r²SCAN+rVV10": -0.74, "optB88-vdW": -0.61, "RPBE": -0.17}}, "rise_from_the_clean_face_eV": {"rev-vdW-DF2": -0.58, "r²SCAN+rVV10": -0.6, "optB88-vdW": -0.59, "RPBE": -0.39, "range": "0.21 eV, 39% of their mean size (0.02 eV without RPBE)", "signs": "agree"}, "in_rev-vdW-DF2": {"bonded": "O to 1 Ru", "bonded_on_the_clean_face": "O to 1 Ru", "bonds_to_the_slab_Å": {"O1–Ru(s)": [2.19]}, "own_bonds_Å": {"O1–H2": 0.99, "O1–H3": 0.99}, "bader_charge_e": 0.1, "bader_charges_e": {"O1": -1.12, "H2": 0.61, "H3": 0.61}, "work_function_eV": {"the_layer_alone": 5.59, "with_it": 5.45}, "wavenumbers_cm-1": "179 225 317 494 790 848 1554 3287 3341", "to_the_nearest_spectators_Å": ["H3–O(l) 1.77", "H2–O(l) 1.79"], "structure_Å": "O1 0.00 0.00 2.09; H2 -0.86 -0.43 2.35; H3 -0.05 0.96 2.34; Ru(s) -0.02 -0.01 -0.10; O(l) -0.13 2.59 1.66; O(l) -2.27 -1.27 1.65"}, "notes": ["Some of the clean face's values are from a cell of another width."], "run_times": ["a search for a fragment's layers with the learned potential PET-MAD (212 atoms): 6,185 s on 16 vCPUs (AMD EPYC).", "anneals by molecular dynamics, and relaxations with a learned potential, and not DFT (128 atoms): 89 s on one shared H100.", "relaxations with a learned potential, and not DFT, 2 runs (128 to 131 atoms): 2 to 3 s each on one shared H100.", "rev-vdW-DF2 relaxation of a slab in our DFT code, 6 runs (128 to 131 atoms): 179 to 424 s each on 16 vCPUs (AMD EPYC, Intel Xeon).", "a run of our DFT code that needed more memory, 2 runs (128 to 131 atoms): 363 to 2,091 s each on 16 vCPUs (AMD EPYC, Intel Xeon).", "rev-vdW-DF2 single point on a slab in our DFT code, with a search for lower electronic states, 2 runs (128 to 131 atoms): 447 to 523 s each on 32 vCPUs (AMD EPYC).", "a search for a fragment's poses with the learned potential PET-MAD (103 atoms): 114 s on 16 vCPUs (AMD EPYC).", "a search for a fragment's poses among spectators with the learned potential PET-MAD (131 atoms): 451 s on 16 vCPUs (Intel Xeon).", "rev-vdW-DF2 single point on a slab in our DFT code, with a search for lower electronic states, 2 runs (128 atoms): 69 to 893 s each on 16 vCPUs (AMD EPYC).", "r²SCAN+rVV10 single point on a slab in our DFT code, with a search for lower electronic states, 2 runs (128 to 131 atoms): 309 to 574 s each on 16 vCPUs (AMD EPYC, Intel Xeon).", "optB88-vdW single point on a slab in our DFT code, with a search for lower electronic states, 2 runs (128 to 131 atoms): 141 to 166 s each on 16 vCPUs (AMD EPYC).", "RPBE single point on a slab in our DFT code, with a search for lower electronic states, 2 runs (128 to 131 atoms): 99 to 119 s each on 16 vCPUs (AMD EPYC).", "rev-vdW-DF2 force constants of an adsorbate by finite differences in our DFT code (131 atoms): 1,376 s on 16 vCPUs (Intel Xeon)."]}